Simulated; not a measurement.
{"formula": "SrCaNi4Si2", "space_group": "P-6m2", "property": "plasma frequency and Fermi velocity", "method": {"name": "r²SCAN", "program": "The DFT code and BoltzTraP2 26.3.1", "known_error": "In our tests on 28 metals, its plasma frequencies missed the measured ones by 13% in the median and were mostly too high, most of all in the magnets Fe and FeSn, at 1.7 and 2.6 times the measured."}, "notes": ["BoltzTraP2 interpolated the bands from 132 irreducible k-points. The sums over the Fermi surface are at 300 K, without spin–orbit coupling. The plasma frequency is Drude's, unscreened. All electrons are taken to have one mean free path λ, which isn't calculated. Correlations that make electrons heavier are left out."], "values": {"plasma_frequency_eV": 5.29, "rms_fermi_velocity_1e5_m_per_s": 5.84, "resistivity_times_mean_free_path_1e-16_ohm_m2": 11.0, "lowest_plasma_frequency_eV": 1.71, "highest_plasma_frequency_eV": 6.37, "resistivity_times_mean_free_path_along_best_axis_1e-16_ohm_m2": 7.74, "resistivity_times_mean_free_path_along_worst_axis_1e-16_ohm_m2": 73.2}, "structure": {"cell": {"a": 3.981, "c": 10.203}, "sites": [["Sr", "1a", 0, 0, 0], ["Ca", "1d", "1/3", "2/3", 0.5], ["Ni", "2g", 0, 0, 0.2944], ["Ni", "2h", "1/3", "2/3", 0.2231], ["Si", "2i", "2/3", "1/3", 0.2591]], "relaxed_in": "r²SCAN", "starting_structure": "a calculated one from the Open Quantum Materials Database"}, "ground_state": {"method": "r²SCAN", "program": "dft", "energy_above_hull_meV_per_atom": 7, "magnetic_order": "none"}, "notes_on_the_results": {"notes": ["The plasma frequency is 6.37 eV in the ab plane and 1.71 along c, with a root mean square of 5.29. On their own k-mesh, these sums have 0.55 states per eV and atom at the Fermi level.", "The resistivity times λ is 7.74 × 10⁻¹⁶ Ω m² in the ab plane and 73.2 along c, with a harmonic mean of 11.0."]}, "run_times": {"this_property": ["r²SCAN single point with band energies, 2 runs (8 atoms, 400 k-points): 20 s (bands at 57 k-points) and 29 s (bands at 132 k-points) on 4 vCPUs (AMD EPYC).", "r²SCAN single point with band energies (8 atoms, 400 k-points, bands at 320 k-points): 21 s on 16 vCPUs (AMD EPYC).", "BoltzTraP2, band interpolation and Boltzmann transport, 2 runs (8 atoms, 4 bands): 6 s (57 irreducible k-points) and 6 s (132 irreducible k-points) on 4 vCPUs (Intel Xeon).", "Together these used 9.7 vCPU-minutes."]}}